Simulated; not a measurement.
{"subject": "A step of wet etching: the Ge–Ge bond of GeH₂(GeH₃)–GeH₃, attacked in water by OH⁻, with 3 further water molecules", "context": "The cluster is a free molecule that stands for one site of germanium, with no lattice to hold it. The etchant is met in TMAH, KOH and ammonia baths. Clusters and etchants are crossed systematically, so this needn't be a workable etch, and one step's rate isn't a film's etch rate.", "cluster_smiles": "[GeH3][GeH2:1][GeH3:2]", "etchant_smiles": "[OH-:3]", "numbered_atoms": "1 is the centre, 2 leaves it, and 3 or an atom like it attacks. Protons on N, O, S and halogens are free to move, so the names are of the starting forms.", "total_charge": -1, "method": {"search": "A learned potential (OrbMol-v2), with a correction for the solvent that we fitted to DFT, searched at random for the complexes, intermediates and saddles, with protons passing directly or by way of the other molecules. It kept only paths on which the named etchant breaks the named bond, though a water may bind the centre too, and which leave the cluster's other bonds whole. So an attack by another of the molecules, on another bond or on a capping group may be faster. Most of that search ran on a quicker network that we taught to copy the potential, which then refined the lowest. All structures are closed shells, so no path by way of radicals, or of the solid's own electrons and holes, was searched.", "structures_and_vibrations": "B3LYP-D4 in PySCF, in a C-PCM continuum of water with SMD's radii (but at least 2 Å for metals), then converged the lowest candidates, followed each saddle downhill to both its ends by relaxations in short steps, and gave the vibrations, by differences of its forces. Its basis is def2-SVP on H to F, and def2-TZVP on heavier atoms without the main groups' f functions, with diffuse functions on N, chalcogens and halogens. Every structure, vibration and energy here is from DFT or beyond. ", "energies": "Final energies are single points by PySCF, in the def2-TZVPD basis with density fitting, in SMD's continuum of water at 25 °C, with SMD18's radii for Br and I and at least 2 Å for each metal. Elements past Kr have def2's scalar-relativistic core potentials, and there is no other relativity, no spin–orbit coupling and no counterpoise correction. The second continuum is C-PCM, with 1.2 times the van der Waals radii (1.32 Å for H, and at least 2.4 Å for metals) and no surface tensions. The values in a vacuum are on the same structures. There most ions with two or more negative charges don't bind their last electrons, which only the basis holds in. CCSD(T) is a composite estimate of its basis limit in a vacuum, with ωB97M-V's solvation energy added: Hartree–Fock in quadruple zeta, MP2's correlation extrapolated from triple and quadruple zeta (both by PySCF), and Psi4's DLPNO-CCSD(T) less its local MP2 in triple zeta, with its normal cut-offs, but for a tight one on pairs and looser ones on triples. The bases are jun-cc-pV(n+d)Z for H, B to F and Al to Cl, cc-pwCVnZ for the d block, and aug-cc-pwCVnZ less its highest diffuse shell for the heavier p block, with core potentials from Cu on. The d block's outer cores and the heavier p block's d shells are correlated, and other cores are frozen. On 14 small reactions of ours, the local approximation was 0.014 eV (0.6% of their mean size) from canonical CCSD(T) on average, and at most 0.04 eV (3%), and bound every complex a little too weakly.", "charges_and_bond_orders": "Charges, Wiberg's bond orders (both in intrinsic atomic orbitals) and frontier levels are ωB97M-V's in SMD. Atoms are numbered by their lines in that point's own structure, and angles are in degrees.", "free_energies": "A free energy adds to each method's energy the zero-point and thermal terms of a rigid rotor and harmonic oscillator, with Grimme's free-rotor entropy for soft modes, at 1 mol/L. Each state is the lowest arrangement that was found for it, with no symmetry number or entropy of conformers, so values are for one bond. Changes of conformer and of hydrogen bonds, the moves of protons away from an intermediate's centre or within the reactants' and products' complexes, and a metal's uptake of water are all taken to be fast.", "barriers_and_rates": "The barrier is the largest rise in free energy along the path, from the separate reactants, their complex, or any intermediate that is reached before that rise's top. B3LYP-D4, with estimated thermal terms, judges which minima off the path are so reached. But where such a minimum seemed deep enough to raise the barrier, and its way in lay within about 30 kJ/mol of that top, ωB97M-V at 25 °C settles it for all methods. Every method's barrier is along the path that is lowest by ωB97M-V, which needn't be its own lowest. Rates are Eyring's, with no tunnelling or recrossing. The continuum is that of pure water at 25 °C at every temperature, which is a rough stand-in for a hot or concentrated bath, and its own entropy is counted in the energy. Bringing molecules together costs a gas's entropy here, so a barrier from the separate reactants probably grows too fast with temperature, by roughly 15 kJ/mol in 100 K, and these rates give no reliable activation energy."}, "known_errors": "These calculations missed their check against measurements, in every method. On 31 measured rates of molecules in water, ωB97M-V's barriers are 13 kJ/mol (17%) off on average, which is over a hundredfold in rate. It orders 49 of 53 clearly different pairs of molecules' rates rightly, but its differences are about as far off as the measured ones are large. Against 19 etch rates of Si, Ge and their compounds, each taken as one site's barrier, it's 27 kJ/mol (30%) off, and orders only 16 of 21 clear pairs rightly, so it doesn't predict selectivities. Its 22 activation energies are 30 kJ/mol (51%) too low on average. No molecule tested an oxidation, fluoride's attack on Si, or any bond of Si or Ge but Si–O, and nothing tested HfO₂, ZrO₂, a low-k film or any III–V compound but AlN. For bonds of Ge, ωB97M-V rightly makes SiGe slower than Si in TMAH, but with a barrier 40 kJ/mol (46%) too high. That of Ge in H₂O₂ is 57 (83%) too high, which wrongly makes it slower than Si there, though it really etches far faster. Water's own path also runs in such a bath, so a barrier above water's doesn't mean that this etchant slows the step. In our own tests, three new searches in place of the one, with an earlier and less thorough way of following them up, moved 102 barriers by 4 kJ/mol (6%) on average, 13 of them by over 10, and by at most 26. Converging and vibrating the structures again in a triple-zeta basis on every atom moved 21 smaller cases' barriers by 1.2 kJ/mol (1.4%) on average, and by at most 4. The forces leave out the grid's response. Adding it, on a finer grid, moved 34 structures' free energies by 0.3 kJ/mol on average (0.4% of a typical barrier), and by at most 3.", "separate_reactants": {"about": "The zero of every level is the cluster alone at 1 mol/L, and the etchant together with its waters at 1 mol/L, each in the continuum.", "cluster": {"centre": "Ge2", "centre's_charge": 0.15, "centre's_neighbours": [{"atoms": "Ge2–Ge3", "group": "GeH₃, which leaves", "length_ang": 2.437, "bond_order": 0.99, "charge": 0.28}, {"atoms": "Ge2–Ge1", "group": "GeH₃", "length_ang": 2.437, "bond_order": 0.99, "charge": 0.28, "angle_from_the_leaving_atom": 111}, {"atoms": "Ge2–H7", "group": "H", "length_ang": 1.546, "bond_order": 0.97, "charge": -0.08, "angle_from_the_leaving_atom": 110}, {"atoms": "Ge2–H8", "group": "H", "length_ang": 1.546, "bond_order": 0.97, "charge": -0.08, "angle_from_the_leaving_atom": 110}], "highest_filled_eV": -9.348, "lowest_empty_eV": 1.337}, "etchant_with_its_waters": {"molecules": "OH⁻ + 3 H₂O", "highest_filled_eV": -9.85}}, "mechanism": "direct: no adduct of the new group was found to lie on the path", "lowest_path_found": [{"point": "the reactants' complex", "molecules": "Ge₃H₈ + OH⁻ + 3 H₂O", "free_energy_at_25_C_kJ_per_mol": {"ωB97M-V": 33.0, "PBE0-D3(BJ)": 32.7, "r²SCAN-D4": 33.0, "LC-ωPBE-D3(BJ)": 33.4, "CCSD(T)": 35.0, "ωB97M-V in C-PCM": 45.7}, "energy_without_thermal_terms_by_ωB97M-V_kJ_per_mol": -23.4, "centre": "Ge2", "centre's_charge": 0.14, "centre's_neighbours": [{"atoms": "Ge2–Ge3", "group": "GeH₃, which leaves", "length_ang": 2.435, "bond_order": 0.99, "charge": 0.28}, {"atoms": "Ge2–Ge1", "group": "GeH₃", "length_ang": 2.435, "bond_order": 1.0, "charge": 0.27, "angle_from_the_leaving_atom": 112}, {"atoms": "Ge2–H11", "group": "H", "length_ang": 1.547, "bond_order": 0.97, "charge": -0.08, "angle_from_the_leaving_atom": 108}, {"atoms": "Ge2–H12", "group": "H", "length_ang": 1.544, "bond_order": 0.96, "charge": -0.08, "angle_from_the_leaving_atom": 110}]}, {"point": "saddle 1", "what": "Between the two ends of its descents, Ge2–O7 forms, Ge2–Ge3 breaks and H21 moves from O7 to O6.", "unstable_mode_per_cm": "28i", "that_mode_mostly_changes": ["Ge2–Ge3"], "free_energy_at_25_C_kJ_per_mol": {"ωB97M-V": 87.0, "PBE0-D3(BJ)": 92.1, "r²SCAN-D4": 90.1, "LC-ωPBE-D3(BJ)": 104.8, "CCSD(T)": 95.9, "ωB97M-V in C-PCM": 80.9}, "energy_without_thermal_terms_by_ωB97M-V_kJ_per_mol": 25.9, "centre": "Ge2", "centre's_charge": 0.57, "centre's_neighbours": [{"atoms": "Ge2–Ge3", "group": "GeH₃, which leaves", "length_ang": 3.118, "bond_order": 0.3, "charge": -0.3}, {"atoms": "Ge2–Ge1", "group": "GeH₃", "length_ang": 2.429, "bond_order": 0.97, "charge": 0.24, "angle_from_the_leaving_atom": 83}, {"atoms": "Ge2–O7", "group": "OH", "length_ang": 1.932, "bond_order": 0.55, "charge": -0.89, "hydrogen_bonds_accepted": 1, "angle_from_the_leaving_atom": 175}, {"atoms": "Ge2–H11", "group": "H", "length_ang": 1.532, "bond_order": 0.94, "charge": -0.09, "angle_from_the_leaving_atom": 85}, {"atoms": "Ge2–H12", "group": "H", "length_ang": 1.539, "bond_order": 0.93, "charge": -0.09, "angle_from_the_leaving_atom": 76}]}, {"point": "intermediate 1", "what": "an intermediate with the bond broken and a new group on the centre", "molecules": "Ge₂H₆O + GeH₃⁻ + 3 H₂O", "free_energy_at_25_C_kJ_per_mol": {"ωB97M-V": 82.0, "PBE0-D3(BJ)": 90.0, "r²SCAN-D4": 87.0, "LC-ωPBE-D3(BJ)": 102.3, "CCSD(T)": 88.3, "ωB97M-V in C-PCM": 79.4}, "energy_without_thermal_terms_by_ωB97M-V_kJ_per_mol": 20.4, "centre": "Ge2", "centre's_charge": 0.69, "centre's_neighbours": [{"atoms": "Ge2–Ge3", "group": "GeH₃, which leaves", "length_ang": 4.363, "bond_order": 0, "charge": -0.41}, {"atoms": "Ge2–Ge1", "group": "GeH₃", "length_ang": 2.438, "bond_order": 0.96, "charge": 0.24, "angle_from_the_leaving_atom": 70}, {"atoms": "Ge2–O4", "group": "OH", "length_ang": 1.837, "bond_order": 0.73, "charge": -0.87, "hydrogen_bonds_accepted": 1, "angle_from_the_leaving_atom": 93}, {"atoms": "Ge2–H11", "group": "H", "length_ang": 1.541, "bond_order": 0.94, "charge": -0.1, "angle_from_the_leaving_atom": 55}, {"atoms": "Ge2–H12", "group": "H", "length_ang": 1.541, "bond_order": 0.95, "charge": -0.09, "angle_from_the_leaving_atom": 162}], "imaginary_modes_counted_as_real_per_cm": ["19i"]}, {"point": "saddle 2", "what": "Between the two ends of its descents, H18 moves from O5 to Ge3.", "unstable_mode_per_cm": "1294i", "that_mode_mostly_changes": ["O5–H18", "Ge3–H18"], "free_energy_at_25_C_kJ_per_mol": {"ωB97M-V": 110.6, "PBE0-D3(BJ)": 107.4, "r²SCAN-D4": 94.8, "LC-ωPBE-D3(BJ)": 120.1, "CCSD(T)": 112.3, "ωB97M-V in C-PCM": 101.6}, "energy_without_thermal_terms_by_ωB97M-V_kJ_per_mol": 63.9, "centre": "Ge2", "centre's_charge": 0.67, "centre's_neighbours": [{"atoms": "Ge2–Ge3", "group": "GeH₄, which leaves", "length_ang": 4.17, "bond_order": 0, "charge": -0.04}, {"atoms": "Ge2–Ge1", "group": "GeH₃", "length_ang": 2.438, "bond_order": 0.97, "charge": 0.23, "angle_from_the_leaving_atom": 139}, {"atoms": "Ge2–O5", "group": "O", "length_ang": 1.8, "bond_order": 0.82, "charge": -0.91, "hydrogen_bonds_accepted": 3, "angle_from_the_leaving_atom": 43}, {"atoms": "Ge2–H11", "group": "H", "length_ang": 1.55, "bond_order": 0.92, "charge": -0.12, "angle_from_the_leaving_atom": 107}, {"atoms": "Ge2–H12", "group": "H", "length_ang": 1.55, "bond_order": 0.93, "charge": -0.12, "angle_from_the_leaving_atom": 68}], "other_changing_bonds": [{"atoms": "Ge3–H18", "length_ang": 1.769, "bond_order": 0.63}, {"atoms": "O5–H18", "length_ang": 1.33, "bond_order": 0.32}], "other_imaginary_modes_counted_as_real_per_cm": ["10i"]}, {"point": "the products' complex", "molecules": "Ge₂H₅O⁻ + GeH₄ + 3 H₂O", "free_energy_at_25_C_kJ_per_mol": {"ωB97M-V": 36.5, "PBE0-D3(BJ)": 46.4, "r²SCAN-D4": 36.2, "LC-ωPBE-D3(BJ)": 38.2, "CCSD(T)": 39.1, "ωB97M-V in C-PCM": 39.8}, "energy_without_thermal_terms_by_ωB97M-V_kJ_per_mol": -7.3, "centre": "Ge2", "centre's_charge": 0.68, "centre's_neighbours": [{"atoms": "Ge2–Ge3", "group": "GeH₄, which leaves", "length_ang": 4.15, "bond_order": 0, "charge": 0.39}, {"atoms": "Ge2–Ge1", "group": "GeH₃", "length_ang": 2.446, "bond_order": 0.95, "charge": 0.2}, {"atoms": "Ge2–O4", "group": "O", "length_ang": 1.777, "bond_order": 0.88, "charge": -0.97, "hydrogen_bonds_accepted": 3}, {"atoms": "Ge2–H11", "group": "H", "length_ang": 1.555, "bond_order": 0.92, "charge": -0.13}, {"atoms": "Ge2–H12", "group": "H", "length_ang": 1.553, "bond_order": 0.91, "charge": -0.13}], "imaginary_modes_counted_as_real_per_cm": ["47i"]}], "barrier": {"at_25_C_kJ_per_mol": {"ωB97M-V": 110.6, "PBE0-D3(BJ)": 107.4, "r²SCAN-D4": 94.8, "LC-ωPBE-D3(BJ)": 120.1, "CCSD(T)": 112.3, "ωB97M-V in C-PCM": 101.6}, "range_over_the_methods_kJ_per_mol": 25.3, "that_range_as_percent_of_ωB97M-V's_barrier": 23, "by_ωB97M-V_it_runs": "from the separate reactants to saddle 2", "its_parts_by_ωB97M-V_kJ_per_mol": {"energy_in_a_vacuum": -3.1, "the_continuum": 67.0, "zero_point_energy": -3.7, "thermal_enthalpy": -0.6, "minus_T_times_entropy": 51.0}, "the_same_rise_by_the_structures'_B3LYP-D4_kJ_per_mol": 111.9}, "rates": [{"celsius": 25, "barrier_by_ωB97M-V_kJ_per_mol": 110.6, "log10_of_the_rate_per_second_with_1_mol_per_L_of_etchant": {"ωB97M-V": -6.6, "PBE0-D3(BJ)": -6.0, "r²SCAN-D4": -3.8, "LC-ωPBE-D3(BJ)": -8.3, "CCSD(T)": -6.9, "ωB97M-V in C-PCM": -5.0}, "log10_of_the_dilute_rate_constant_from_the_separate_reactants_by_ωB97M-V_L_per_mol_s": -6.6}, {"celsius": 80, "barrier_by_ωB97M-V_kJ_per_mol": 120.1, "log10_of_the_rate_per_second_with_1_mol_per_L_of_etchant": {"ωB97M-V": -4.9, "PBE0-D3(BJ)": -4.4, "r²SCAN-D4": -2.6, "LC-ωPBE-D3(BJ)": -6.3, "CCSD(T)": -5.2, "ωB97M-V in C-PCM": -3.6}}], "net_reaction": {"about": "That bond's reaction with the neutral reagent, between separate molecules in the continuum with no explicit water, each at 1 mol/L but for water, which is pure. Against eight measured equilibria, ωB97M-V's net reactions are 28 kJ/mol (109%) too favourable for the four in which HF replaces a borate's OH, and 6 (47%) off on average for the rest.", "smiles": "O + [GeH3][GeH2][GeH3] >> [GeH4] + [OH][GeH2][GeH3]", "free_energy_at_25_C_kJ_per_mol": {"ωB97M-V": 8.3, "PBE0-D3(BJ)": 20.3, "r²SCAN-D4": 10.3, "LC-ωPBE-D3(BJ)": 12.8, "CCSD(T)": 15.0, "ωB97M-V in C-PCM": 9.5}, "energy_without_thermal_terms_by_ωB97M-V_kJ_per_mol": 27.6}, "starts_in_the_search": 8887, "doubts": ["Some of these results are doubtful; see the notes after them."], "series": ["Ge–GeH₃, with H or GeH₃ on the centre, in which what changes is the number of GeH₃ groups on the centre", "Ge(GeH₃)–GeH₃, with H or OH on the centre, in which what changes is the number of OH groups on the centre", "Ge(GeH₃)–GeH₃, with H or F on the centre, in which what changes is the number of F groups on the centre", "MH₂ with two M′H₃ groups, one of which leaves, in which what changes is the elements M and M′", "GeH₂(GeH₃)–GeH₃ with each etchant"], "structures_ang": {"the separate cluster": ["Ge 0.078 -1.775 1.013", "Ge -0.942 0.286 0.205", "Ge 0.616 1.564 -1.163", "H 1.325 -1.458 1.865", "H -0.905 -2.591 1.881", "H 0.518 -2.656 -0.175", "H -2.202 -0.053 -0.624", "H -1.400 1.145 1.406", "H -0.028 2.865 -1.689", "H 1.074 0.728 -2.376", "H 1.867 1.945 -0.344"], "the reactants' complex": ["Ge -2.112 0.246 -1.532", "Ge 0.124 1.211 -1.556", "Ge 1.846 -0.459 -1.974", "O 2.187 0.315 1.926", "O -0.207 -2.549 0.954", "O -0.285 -0.379 2.413", "O -1.816 1.675 1.915", "H -2.269 -0.805 -0.420", "H -2.389 -0.441 -2.887", "H -3.181 1.340 -1.326", "H 0.186 2.265 -2.687", "H 0.415 1.952 -0.233", "H 1.501 -1.281 -3.234", "H 1.981 -1.440 -0.789", "H 3.224 0.203 -2.194", "H 2.434 -0.215 1.153", "H 0.377 -2.310 0.219", "H -0.249 -1.711 1.527", "H 1.227 0.042 2.125", "H -0.359 -0.624 3.347", "H -1.411 2.090 1.140", "H -1.221 0.874 2.114"], "saddle 1": ["Ge -1.564 1.034 0.147", "Ge 0.084 -0.279 1.355", "Ge -1.632 -2.672 0.330", "O 0.428 -1.430 -2.335", "O 2.031 0.827 -2.040", "O 1.776 2.636 0.002", "O 1.205 1.097 2.118", "H -2.993 0.628 0.564", "H -1.392 2.544 0.453", "H -1.423 0.839 -1.373", "H 1.225 -0.960 0.592", "H -0.371 -0.990 2.642", "H -1.151 -4.072 0.925", "H -2.264 -3.269 -1.010", "H -3.000 -2.603 1.144", "H -0.068 -1.596 -1.511", "H 1.932 1.469 -1.290", "H 0.962 -0.624 -2.150", "H 0.972 3.151 -0.163", "H 2.956 0.542 -2.000", "H 1.573 2.110 0.828", "H 0.713 1.617 2.773"], "intermediate 1": ["Ge -0.486 -0.681 2.009", "Ge -1.654 -1.324 -0.032", "Ge 2.660 -1.686 -0.570", "O -1.757 0.149 -1.125", "O 0.822 0.806 -1.868", "O 0.562 2.971 -0.082", "O -2.154 2.354 0.450", "H -1.369 0.304 2.805", "H -0.212 -1.916 2.889", "H 0.847 0.011 1.677", "H -0.964 -2.441 -0.840", "H -3.138 -1.666 0.204", "H 3.690 -1.346 0.609", "H 1.853 -2.774 0.283", "H 3.625 -2.760 -1.269", "H -0.857 0.380 -1.463", "H 1.412 0.060 -1.548", "H 1.053 0.932 -2.801", "H -0.378 2.833 0.169", "H 0.735 2.247 -0.721", "H -2.206 1.998 1.351", "H -2.083 1.550 -0.127"], "saddle 2": ["Ge 2.973 0.164 0.402", "Ge 1.162 -1.305 -0.308", "Ge -2.786 -2.141 0.737", "O -0.262 1.621 1.522", "O -0.392 -0.405 -0.186", "O -0.848 1.154 -2.274", "O 0.008 3.324 -0.699", "H 3.027 1.423 -0.488", "H 2.759 0.622 1.862", "H 4.345 -0.542 0.319", "H 1.357 -1.764 -1.777", "H 1.057 -2.566 0.587", "H -2.749 -2.701 2.204", "H -3.080 -3.455 -0.072", "H -4.202 -1.460 0.716", "H 0.561 1.506 2.020", "H -0.303 0.823 0.910", "H -1.414 -1.161 0.204", "H -0.679 0.522 -1.507", "H -0.239 0.868 -2.971", "H -0.036 2.831 0.151", "H -0.261 2.642 -1.354"], "the products' complex": ["Ge 0.492 -2.545 0.424", "Ge -0.212 -0.473 1.517", "Ge 2.768 0.947 -0.997", "O -1.251 0.489 0.443", "O -1.391 -0.457 -1.990", "O -0.540 2.975 0.087", "O -3.803 0.482 0.981", "H 1.180 -2.289 -0.933", "H -0.718 -3.471 0.163", "H 1.488 -3.333 1.308", "H -0.992 -0.822 2.817", "H 1.029 0.366 1.926", "H 3.244 -0.207 -0.100", "H 2.541 2.204 -0.138", "H 3.844 1.249 -2.058", "H -1.321 -0.094 -1.045", "H -0.475 -0.644 -2.240", "H 1.457 0.554 -1.695", "H 0.410 2.951 -0.096", "H -0.795 2.004 0.233", "H -4.146 -0.345 0.613", "H -2.809 0.461 0.781"]}, "notes_on_the_results": {"doubts": ["For saddle 1: the surface is so flat that the vibrations don't confirm it as a saddle."]}, "run_times": ["search by a learned potential (OrbMol-v2) plus a model of solvation, 3 runs (11 to 22 atoms): 83 to 1,644 s each on 16 vCPUs (AMD EPYC).", "convergence of saddles, with the descents to their ends, by B3LYP-D4 in C-PCM water, in PySCF, 2 runs (22 atoms): 622 to 818 s each on 8 vCPUs (AMD EPYC).", "relaxation of the lowest candidates by B3LYP-D4 in C-PCM water, in PySCF, 3 runs (22 atoms): 440 to 488 s each on 8 vCPUs (AMD EPYC).", "vibrations by B3LYP-D4 in C-PCM water, in PySCF, 5 runs (22 atoms): 453 to 558 s each on 16 vCPUs (AMD EPYC).", "relaxation of the lowest candidates by B3LYP-D4 in C-PCM water, in PySCF, 5 runs (3 to 11 atoms): 17 to 108 s each on 4 vCPUs (AMD EPYC).", "vibrations by B3LYP-D4 in C-PCM water, in PySCF, 5 runs (3 to 11 atoms): 7 to 227 s each on 4 vCPUs (AMD EPYC).", "search by a learned potential (OrbMol-v2) plus a model of solvation, 3 runs (3 to 9 atoms): 10 to 26 s each on 4 vCPUs (AMD EPYC).", "def2-TZVPD single points in PySCF, in four functionals in SMD water, and in ωB97M-V also in C-PCM and a vacuum, 10 runs (3 to 22 atoms): 18 to 516 s each on 4 vCPUs (AMD EPYC)."]}